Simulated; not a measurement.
{"material": "amorphous Tb₀.₉Ta₀.₁O₁.₃₇N₀.₁₅ on GaN", "family": "amorphous insulators on GaN and silicon carbide", "design": {"channel": "GaN", "host": "Tb", "guest": "Ta", "share": 0.1, "nitrogen": 0.1}, "what": "one cell of amorphous Tb₀.₉Ta₀.₁O₁.₃₇N₀.₁₅", "formula": "Ta4Tb36N6O55", "method": "Quenched from the melt with the learned potential PET-MAD, which also gave the vibrations, and relaxed with its cell in r²SCAN (our DFT code). The gap with vibrations is from one snapshot, so its difference from the gap at rest is noisy. A gap is at Γ. It passes over one filled level for every 20 anions, and up to as many empty ones that are spread over fewer than ten atoms. The optical permittivity is from r²SCAN in VASP.", "check_against_measurements": {"summary": "Barriers for holes were compared with 18 photoemission values from three groups, mostly of simple oxides on GaN. A change of insulator within one group's values was 0.63 eV off, against 1.03 eV for predicting no change, but among the metal oxides alone it was hardly better than predicting no change. Barriers for electrons failed the same check (1.6 eV off, no better than no change), and oxynitrides, the interface's own dipole and the other properties are unchecked.", "properties": {"barrier for holes": {"bar": "missed, with an error in a change of 0.63 eV, where 0.5 was allowed and predicting no change gives 1.03", "least_change_taken_as_resolved": "0.65 eV"}}, "failed": {"barrier for electrons": "an error in a change of 1.63 eV, against a bar of 0.50 and 1.60 for predicting no change"}}, "known_limit": "Against 12 measured cases on GaN and SiC, ten of this method's conduction edges were within about 0.8 eV, as often high as low. MgO's was about 3 eV too low, and that of an oxide of Al and Ti 1.5 eV too high. So a change in the barrier for electrons between insulators was no better than predicting none. Where our DFT code holds a lanthanide's 4f shell in the core, it uses pslibrary's PAW files with an added f projector. That projector was set by agreement with VASP, so a repeat in VASP isn't wholly independent.", "caveats": ["The learned potential treated Tb as Y. DFT has Tb with its 4f shell in the core, so the edges leave out any 4f levels.", "By our own rule, a cell is partly crystallised if its cations' strongest Bragg peak is over half a perfect crystal's. Glassy ones have 0.15 to 0.4 of it, and some lie between.", "The hybrid's gaps of these glasses can miss those of real films by about 2 eV either way. Silica's is 9.9 eV against a measured 8.9 (Afanas'ev and Stesmans, 2000), and MgO's barriers on GaN are 2.3 eV for holes and 0.1 for electrons, against a measured 1.2 and 2.8 (Supardan and colleagues, 2019)."], "quench_ps": 13.8, "partly_crystallised": false, "density_g_cm3": 7.896, "optical_permittivity_zz": 4.106, "gap_ev": {"r2scan": 3.332, "hse06": 4.154, "dielectric_dependent_pbe0": 4.827, "dielectric_dependent_pbe0_with_vibrations": 4.898}, "cations": {"Ta": {"anions_around": 5.5, "median_bond_angstrom": 1.978}, "Tb": {"anions_around": 6.056, "median_bond_angstrom": 2.289}}, "largest_force_left_ev_angstrom": 0.056, "structure_from_learned_potential": {"lattice_angstrom": [[11.557, 0.0, 0.0], [0.0, 11.557, 0.0], [0.0, 0.0, 11.557]], "sites_fractional": [["O", 0.498, 0.6949, 0.385], ["Tb", 0.3494, 0.8453, 0.5565], ["Tb", 0.4924, 0.5759, 0.5437], ["O", 0.2829, 0.9878, 0.4532], ["Tb", 0.3401, 0.6675, 0.2779], ["O", 0.7652, 0.7009, 0.3885], ["O", 0.4653, 0.5897, 0.9059], ["Tb", 0.4806, 0.9778, 0.8203], ["O", 0.2448, 0.3684, 0.8755], ["O", 0.4488, 0.7162, 0.6517], ["Tb", 0.6665, 0.0188, 0.1165], ["O", 0.6404, 0.5617, 0.6666], ["O", 0.6694, 0.2128, 0.1033], ["O", 0.4543, 0.8366, 0.9532], ["Tb", 0.5526, 0.345, 0.1635], ["Tb", 0.3344, 0.4881, 0.0135], ["O", 0.0313, 0.5332, 0.369], ["O", 0.9227, 0.9289, 0.7976], ["Tb", 0.3292, 0.3648, 0.4147], ["O", 0.3062, 0.0694, 0.9465], ["N", 0.9803, 0.6319, 0.1283], ["Tb", 0.8471, 0.2554, 0.1578], ["N", 0.0103, 0.2147, 0.6135], ["Tb", 0.3572, 0.718, 0.8107], ["N", 0.1587, 0.3116, 0.3471], ["O", 0.5462, 0.3024, 0.7756], ["O", 0.0464, 0.1239, 0.8448], ["O", 0.7153, 0.644, 0.9284], ["O", 0.7164, 0.9976, 0.3868], ["O", 0.2076, 0.3201, 0.1089], ["Tb", 0.7601, 0.8241, 0.8257], ["Tb", 0.141, 0.5164, 0.7793], ["Tb", 0.8981, 0.0363, 0.3561], ["O", 0.2728, 0.8199, 0.172], ["O", 0.7605, 0.9326, 0.982], ["O", 0.0021, 0.6961, 0.5176], ["O", 0.4905, 0.5559, 0.1608], ["Tb", 0.3696, 0.9662, 0.0957], ["O", 0.7134, 0.4096, 0.2394], ["Tb", 0.3871, 0.233, 0.8969], ["Tb", 0.6803, 0.0268, 0.5731], ["O", 0.8029, 0.1569, 0.7371], ["O", 0.1164, 0.4698, 0.5859], ["O", 0.8396, 0.415, 0.5543], ["Tb", 0.6119, 0.8498, 0.3518], ["Ta", 0.9511, 0.0772, 0.6891], ["N", 0.1975, 0.6804, 0.6583], ["Tb", 0.7868, 0.6032, 0.5561], ["Tb", 0.8929, 0.5449, 0.9665], ["Tb", 0.0695, 0.2783, 0.9623], ["O", 0.4704, 0.2819, 0.3174], ["Tb", 0.1757, 0.9203, 0.3109], ["Tb", 0.9362, 0.0146, 0.9991], ["O", 0.8347, 0.7274, 0.6839], ["Tb", 0.8773, 0.3348, 0.7233], ["O", 0.0992, 0.9852, 0.6515], ["O", 0.4258, 0.403, 0.5869], ["Tb", 0.0859, 0.4725, 0.1992], ["Tb", 0.6463, 0.5897, 0.2811], ["O", 0.8742, 0.0066, 0.5603], ["N", 0.5961, 0.1998, 0.5355], ["O", 0.5114, 0.9415, 0.495], ["O", 0.2344, 0.575, 0.1514], ["Tb", 0.4371, 0.088, 0.3774], ["Tb", 0.7072, 0.3296, 0.4268], ["O", 0.644, 0.7646, 0.1845], ["O", 0.9935, 0.8765, 0.3021], ["Ta", 0.1524, 0.6201, 0.5136], ["O", 0.6375, 0.5015, 0.4444], ["Tb", 0.6953, 0.2091, 0.9018], ["Tb", 0.0096, 0.7815, 0.6955], ["Tb", 0.5654, 0.7003, 0.03], ["Ta", 0.4744, 0.2508, 0.63], ["Tb", 0.1787, 0.99, 0.8365], ["Tb", 0.6062, 0.4895, 0.828], ["O", 0.4783, 0.3608, 0.9954], ["O", 0.1004, 0.8996, 0.9784], ["O", 0.3007, 0.5502, 0.4318], ["O", 0.5439, 0.0918, 0.9563], ["Tb", 0.0052, 0.3581, 0.4614], ["O", 0.5132, 0.9763, 0.2292], ["O", 0.84, 0.0576, 0.176], ["Tb", 0.1699, 0.1216, 0.5255], ["O", 0.321, 0.896, 0.7441], ["N", 0.2896, 0.0847, 0.2289], ["O", 0.2234, 0.7564, 0.4142], ["O", 0.0865, 0.0902, 0.3572], ["Ta", 0.1681, 0.1947, 0.223], ["O", 0.4032, 0.1341, 0.7287], ["O", 0.8676, 0.1915, 0.9728], ["O", 0.3428, 0.2054, 0.5185], ["O", 0.0103, 0.6574, 0.857], ["Tb", 0.9417, 0.7014, 0.3127], ["O", 0.047, 0.1506, 0.1182], ["O", 0.9974, 0.4143, 0.8412], ["Tb", 0.1234, 0.721, 0.0363], ["O", 0.8695, 0.2488, 0.3571], ["O", 0.6383, 0.9338, 0.7348], ["O", 0.2343, 0.6184, 0.9149], ["O", 0.7595, 0.3917, 0.8696], ["O", 0.9619, 0.3901, 0.081]]}, "structure_after_r2scan": {"lattice_angstrom": [[11.712, 0.038, 0.043], [0.038, 11.62, 0.086], [0.043, 0.086, 11.45]], "sites_fractional": [["O", 0.5005, 0.6891, 0.3823], ["Tb", 0.3439, 0.8431, 0.557], ["Tb", 0.4925, 0.5731, 0.5444], ["O", 0.2842, 0.9892, 0.4503], ["Tb", 0.3422, 0.6693, 0.2751], ["O", 0.7629, 0.7021, 0.391], ["O", 0.463, 0.587, 0.9071], ["Tb", 0.479, 0.9758, 0.8163], ["O", 0.2428, 0.3695, 0.8748], ["O", 0.4505, 0.7159, 0.6507], ["Tb", 0.6765, 0.0124, 0.1392], ["O", 0.6369, 0.555, 0.6713], ["O", 0.6716, 0.2035, 0.1071], ["O", 0.4543, 0.8338, 0.949], ["Tb", 0.5568, 0.3424, 0.161], ["Tb", 0.3303, 0.4846, 0.0149], ["O", 0.0296, 0.536, 0.3703], ["O", 0.9225, 0.9275, 0.7991], ["Tb", 0.3304, 0.3659, 0.4132], ["O", 0.2947, 0.0728, 0.9468], ["N", 0.9785, 0.6351, 0.1281], ["Tb", 0.8488, 0.2589, 0.1553], ["N", 0.0075, 0.2123, 0.61], ["Tb", 0.3573, 0.7169, 0.812], ["N", 0.1602, 0.3075, 0.3531], ["O", 0.5465, 0.2914, 0.7769], ["O", 0.0423, 0.1236, 0.8406], ["O", 0.7167, 0.6466, 0.9342], ["O", 0.7159, 0.9986, 0.3718], ["O", 0.2073, 0.3261, 0.1104], ["Tb", 0.7613, 0.8301, 0.8314], ["Tb", 0.1406, 0.5157, 0.778], ["Tb", 0.9038, 0.0386, 0.3581], ["O", 0.278, 0.8239, 0.1677], ["O", 0.7536, 0.9702, 0.9713], ["O", 0.0046, 0.6985, 0.5175], ["O", 0.4927, 0.5564, 0.1624], ["Tb", 0.3781, 0.9734, 0.0916], ["O", 0.7151, 0.4087, 0.2362], ["Tb", 0.3865, 0.2297, 0.8984], ["Tb", 0.6814, 0.0246, 0.5691], ["O", 0.8028, 0.1483, 0.7362], ["O", 0.1189, 0.4717, 0.5848], ["O", 0.8377, 0.4132, 0.5595], ["Tb", 0.6096, 0.8455, 0.3567], ["Ta", 0.9513, 0.0752, 0.6852], ["N", 0.1992, 0.683, 0.6559], ["Tb", 0.7823, 0.6011, 0.5626], ["Tb", 0.8928, 0.5481, 0.9666], ["Tb", 0.0714, 0.28, 0.9598], ["O", 0.4722, 0.284, 0.3167], ["Tb", 0.1783, 0.9204, 0.306], ["Tb", 0.9388, 0.0217, 0.9971], ["O", 0.8318, 0.7299, 0.6873], ["Tb", 0.8721, 0.3287, 0.7323], ["O", 0.0962, 0.9839, 0.6461], ["O", 0.4257, 0.4008, 0.5896], ["Tb", 0.0845, 0.4753, 0.1998], ["Tb", 0.6494, 0.5901, 0.2791], ["O", 0.8726, 0.0033, 0.5574], ["N", 0.5965, 0.1979, 0.5358], ["O", 0.5118, 0.9402, 0.4989], ["O", 0.2331, 0.5774, 0.1535], ["Tb", 0.4378, 0.0879, 0.3778], ["Tb", 0.7108, 0.3294, 0.4285], ["O", 0.6456, 0.7731, 0.1803], ["O", 0.9972, 0.8778, 0.3035], ["Ta", 0.1536, 0.6221, 0.5125], ["O", 0.6415, 0.5018, 0.4453], ["Tb", 0.6962, 0.1846, 0.9052], ["Tb", 0.008, 0.7822, 0.6958], ["Tb", 0.5623, 0.6971, 0.0294], ["Ta", 0.4744, 0.2481, 0.6295], ["Tb", 0.1768, 0.9906, 0.8345], ["Tb", 0.5986, 0.4742, 0.8341], ["O", 0.4781, 0.3617, 0.9932], ["O", 0.097, 0.8987, 0.9759], ["O", 0.3011, 0.5524, 0.4324], ["O", 0.5249, 0.0879, 0.9639], ["Tb", 0.0048, 0.3614, 0.4649], ["O", 0.5101, 0.9726, 0.2351], ["O", 0.8514, 0.0597, 0.175], ["Tb", 0.1715, 0.1249, 0.5205], ["O", 0.3197, 0.8958, 0.7434], ["N", 0.2942, 0.0932, 0.2258], ["O", 0.2239, 0.7576, 0.4108], ["O", 0.09, 0.0899, 0.351], ["Ta", 0.1699, 0.1965, 0.2226], ["O", 0.4005, 0.1326, 0.7286], ["O", 0.8735, 0.1997, 0.9684], ["O", 0.3446, 0.2058, 0.5186], ["O", 0.0126, 0.6586, 0.8575], ["Tb", 0.9401, 0.7046, 0.3161], ["O", 0.0513, 0.1546, 0.1156], ["O", 0.9937, 0.4177, 0.8395], ["Tb", 0.1229, 0.7209, 0.0342], ["O", 0.8723, 0.2501, 0.3572], ["O", 0.6401, 0.9367, 0.7361], ["O", 0.2327, 0.6157, 0.9142], ["O", 0.752, 0.3801, 0.8762], ["O", 0.9641, 0.3938, 0.0795]]}, "run_times": ["r²SCAN and HSE06 on the channel's crystal in our DFT code (4 atoms): 11 s on 16 vCPUs (Intel Xeon).", "melt, quench and vibrations of the glass with PET-MAD, 6 runs (101 atoms): 936 to 1,481 s each on 4 vCPUs (AMD EPYC, Intel Xeon).", "r²SCAN relaxation of the glass in our DFT code, 6 runs (101 atoms): 205 to 539 s each on 16 vCPUs (AMD EPYC, Intel Xeon).", "levels of the glass in our DFT code, once with HSE06 and twice with dielectric-dependent PBE0, 6 runs (101 atoms): 246 to 624 s each on 16 vCPUs (AMD EPYC, Intel Xeon).", "melt and quench of the insulator on the channel with PET-MAD, 10 runs (280 atoms): 684 to 1,571 s each on 16 vCPUs (AMD EPYC, Intel Xeon).", "r²SCAN relaxation of the stack in our DFT code, 10 runs (370 atoms): 398 to 1,507 s each on 16 vCPUs (AMD EPYC, Intel Xeon)."]}